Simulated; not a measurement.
{"formula": "RbBa2P5O15", "space_group": "Pc", "property": "relaxed structure and ground state", "method": {"name": "MS2", "program": "VASP 6.6.1", "in_general": "The crystal is relaxed with density functional theory in VASP, a plane-wave PAW code, using MS2, a meta-GGA functional, with spin. DFT starts from a learned potential's guess (PET-MAD or PET-OMat) where that lies near the starting structure, and from the starting structure too where the guess goes far. A few collinear magnetic orders are tried wherever a moment survives, and the relaxation keeps the starting symmetry unless such an order lowers it. All this is at 0 K, for perfectly ordered crystals, without zero-point energy, spin–orbit coupling, a Hubbard U or long-range dispersion forces. VASP gives the energies, forces and stresses, and our own optimiser moves the atoms and the cell, with the stress corrected for the finite cutoff. In our tests, runs on one structure settled in states up to 0.17 eV per atom apart, and volumes were up to 8% too small."}, "values": {"volume_Å3_per_atom": 15.17, "density_g_per_cm3": 3.59, "formation_energy_eV_per_atom": -2.541, "band_gap_eV": 5.78, "least_direct_gap_eV": 5.81, "magnetic_order": "none"}, "structure": {"cell": {"a": 8.719, "b": 7.337, "c": 13.947, "beta": 128.56}, "sites": [["Rb", "2a", -0.002, 0.1422, -0.0004], ["Ba", "2a", 0.1821, 0.3392, 0.3784], ["Ba", "2a", 0.5913, 0.369, 0.2907], ["P", "2a", 0.0918, 0.3918, 0.6085], ["P", "2a", 0.3921, 0.1571, 0.9851], ["P", "2a", 0.4167, 0.1538, 0.7852], ["P", "2a", 0.7614, 0.3439, 0.6197], ["P", "2a", 0.8046, 0.0497, 0.1855], ["O", "2a", 0.1963, 0.4559, 0.1985], ["O", "2a", 0.236, 0.2235, 0.6467], ["O", "2a", 0.2931, 0.013, 0.4779], ["O", "2a", 0.3269, 0.2137, 0.8533], ["O", "2a", 0.3637, 0.3223, 0.0357], ["O", "2a", 0.4265, 0.047, 0.2798], ["O", "2a", 0.5779, 0.3564, 0.4904], ["O", "2a", 0.5893, 0.2704, 0.8305], ["O", "2a", 0.6198, 0.1201, 0.0531], ["O", "2a", 0.7608, 0.1633, 0.6836], ["O", "2a", 0.808, 0.126, 0.2859], ["O", "2a", 0.8193, 0.495, 0.7073], ["O", "2a", 0.9362, 0.2939, 0.6153], ["O", "2a", 0.9778, 0.0842, 0.1914], ["O", "2a", 0.9952, 0.4328, 0.4773]], "relaxed_in": "MS2", "starting_structure": "a measured one from the Crystallography Open Database", "before_relaxation": {"space_group": "Pc", "cell": {"a": 8.681, "b": 7.312, "c": 13.837, "beta": 128.5}, "sites": [["Rb", "2a", 0, 0.1419, 0], ["Ba", "2a", 0.1846, 0.3415, 0.3802], ["Ba", "2a", 0.5922, 0.3731, 0.2901], ["P", "2a", 0.092, 0.395, 0.6084], ["P", "2a", 0.3895, 0.158, 0.984], ["P", "2a", 0.4145, 0.1497, 0.7819], ["P", "2a", 0.761, 0.3446, 0.6209], ["P", "2a", 0.8058, 0.0506, 0.1867], ["O", "2a", 0.1997, 0.4541, 0.1991], ["O", "2a", 0.2359, 0.2261, 0.6442], ["O", "2a", 0.291, 0.0118, 0.4781], ["O", "2a", 0.3274, 0.2117, 0.851], ["O", "2a", 0.3575, 0.3255, 0.0327], ["O", "2a", 0.4195, 0.0506, 0.2748], ["O", "2a", 0.5796, 0.3578, 0.4915], ["O", "2a", 0.5911, 0.2612, 0.8286], ["O", "2a", 0.6195, 0.1222, 0.0555], ["O", "2a", 0.7635, 0.1626, 0.6838], ["O", "2a", 0.8168, 0.1234, 0.2912], ["O", "2a", 0.8184, 0.4955, 0.7093], ["O", "2a", 0.9381, 0.2991, 0.6175], ["O", "2a", 0.9764, 0.0848, 0.1891], ["O", "2a", 0.9928, 0.4389, 0.4768]]}}, "measured": ["Measured at 173 K: a = 8.681 Å, b = 7.312 Å, c = 13.837 Å and β = 128.50° (Zhao et al., Journal of the American Chemical Society, 2014; COD 4121993). The relaxed volume is 1.5% larger. In the measured cell, the relaxed fractional coordinates put every atom within 0.08 Å of its measured place."], "notes_on_the_results": {"notes": ["Relaxed RbBa₂P₅O₁₅: space group Pc, 46 atoms in the primitive cell, 15.17 Å³ per atom, 3.59 g/cm³", "Neighbours: Rb has 10 O at 2.82 to 3.52 Å [2 more O at 3.77 to 3.81 Å]. Ba1 and Ba2 have 8 O at 2.63 to 3.08 Å [more O from 3.57 Å]. P1, P2, P3, P4 and P5 have 4 O at 1.48 to 1.64 Å. O1, O5 and O15 have 1 P at 1.49 to 1.50 Å, 2 Ba at 2.73 to 3.03 Å and 1 Rb at 3.13 to 3.19 Å. O2 and O10 have 2 P at 1.60 to 1.64 Å (128 to 137° apart) and 1 Rb at 3.23 to 3.52 Å. O3, O8 and O14 have 1 P at 1.48 to 1.49 Å, 1 Ba at 2.63 to 2.77 Å and 1 Rb at 2.82 to 3.00 Å. O4, O9 and O13 have 2 P at 1.59 to 1.62 Å (130 to 140° apart). O6 has 1 P at 1.48 Å, 1 Ba at 2.72 Å and 1 Rb at 3.39 Å. O7 and O12 have 1 P at 1.49 Å and 2 Ba at 2.77 to 3.03 Å. O11 has 1 P at 1.49 Å, 2 Ba at 2.63 and 3.08 Å and 1 Rb at 3.06 Å. The shortest Ba–P distance is 3.40 Å and Rb–P 3.57 Å.", "Formation energy: −2.541 eV per atom, from bcc Rb (space group Im-3m), bcc Ba (space group Im-3m), black P (space group Cmce; measured enthalpies usually start from red P or else from white P, which lies higher) and O₂ molecules.", "Magnetism: no moments survive from a start with parallel spins.", "Band gap (MS2): 5.78 eV, indirect, from the zone-boundary point k = (0.5, 0.5, 0) to Γ. The least direct gap is 5.81 eV, at Γ. Here k is in the reciprocal axes of the conventional cell."]}, "run_times": {"this_calculation": ["The learned potential PET-MAD, first guess at the structure, which DFT may not use (46 atoms): 21 s on 4 vCPUs (AMD EPYC).", "VASP, MS2 single point, 2 runs (46 atoms): 11 min (8 k-points, spin-polarised, light settings) and 13 min (36 k-points) on 16 vCPUs (AMD EPYC).", "The learned potential PET-OMat, finite-difference Hessian to precondition DFT's relaxation (46 atoms): 24 s on 4 vCPUs (AMD EPYC).", "VASP, MS2 relaxation (46 atoms, 8 k-points, 5 steps): 31 min on 16 vCPUs (Intel Xeon).", "VASP, MS2 single point with band energies (46 atoms, 18 k-points, bands at 81 k-points): 55 min on 16 vCPUs (AMD EPYC).", "Together these used 29 vCPU-hours."]}}